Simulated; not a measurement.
{"formula": "Zn3Te2Se", "space_group": "Cc", "property": "point defect", "of": {"defect": "Al on Zn's site", "site": ["Zn", "4a", 0, 0.0751, 0]}, "method": {"name": "HSE06 supercell at one k-point, with the atoms held where r²SCAN+rVV10 left them after a search in PBEsol, and corrected for its size", "program": "VASP 6.6.1, with our DFT code for the band gap and the permittivities, and pydefect 0.10.1 for the correction", "known_error": "Twenty donors' levels were 0.13 eV from measured ones on average, but the eight deeper than 0.1 eV were 0.3 off and the worst 1.2."}, "notes": ["Charges from +1 to −1 were calculated, in a supercell of 48 atoms whose images lie 11.1 Å apart. There, at one mean-value k-point, away from Γ, VASP relaxed 14 defect structures with PBEsol, and then, with r²SCAN+rVV10, the best at each charge that the defect held. A relaxation stops, often at its first step in the second functional, once it is predicted to gain under 4 meV more in the first or 8 meV in the second, and that gain is counted. One that runs out of steps may have up to 50 meV left. The size correction (after Kumagai and Oba) uses a static permittivity of 10.1 to 10.2 by axis. Of three sites it is on the one that is lowest at a charge of +1, by 0.00 and 0.01 eV in PBEsol. Its other charges were started only there, and on another site its levels may differ.", "Only the nearest neighbours are listed, so longer bonds may be left out.", "A shallow level's depth isn't the hybrid's own, since the model takes its mass and permittivity from the study in r²SCAN.", "The remaining notes are on the crystal's structure and ground state.", "The gap in r²SCAN+rVV10 is typically 20 to 30% too narrow, by our tests.", "With spin–orbit coupling a gap in r²SCAN+rVV10 is usually too narrow, so it needn't be nearer the real one than the gap without."], "values": {"host_band_gap_eV": 2.23, "stable_charges": [1, 0], "transition_levels": [{"charges": "+1/0", "above_valence_band_eV": 2.21, "below_conduction_band_eV": 0.02, "kind": "shallow donor"}]}, "structure": {"cell": {"a": 7.269, "b": 12.589, "c": 7.265, "beta": 109.43}, "sites": [["Zn", "4a", 0, 0.0751, 0], ["Zn", "4a", 0.0044, 0.2396, 0.5187], ["Zn", "4a", 0.0268, 0.4165, 0.0199], ["Te", "4a", 0.3847, 0.0846, 0.1374], ["Te", "4a", 0.3854, 0.253, 0.6371], ["Se", "4a", 0.3853, 0.42, 0.1382]], "relaxed_in": "r²SCAN+rVV10", "starting_structure": "a calculated one from the Alexandria database"}, "ground_state": {"method": "r²SCAN+rVV10", "program": "our DFT code", "energy_above_hull_meV_per_atom": 13, "magnetic_order": "none"}, "notes_on_the_results": {"notes": ["VASP then ran HSE06 on three of the defect's structures and on the perfect cell, with the atoms held. Those are the states that were stable in r²SCAN or might become so, and the hybrid hasn't tested any other charge. The valence-band top is the perfect cell's highest level, moved by r²SCAN's step from its k-point to the true top, and the gap of 2.2 eV is HSE06's by our DFT code. These values leave out spin–orbit coupling, which narrows the ground state's gap by 0.21 eV.", "As the Fermi level rises through the gap, the defect's charge goes from +1 to 0. (+1/0) is shallow: no deeper state of its electron was found, and a hydrogen-like model with a calculated band mass of 0.13 free-electron masses binds it by roughly 0.017 eV. No negative state was found to be stable in the gap (though the crossing (+1/−1) lies only 0.15 eV inside the conduction band).", "Counting from the valence-band top, the study from r²SCAN+rVV10's energies, in the same gap, has (+1/0) shallow, about 0.017 eV from the conduction-band bottom by a hydrogen-like model.", "At a charge of +1, it has 2 Se at 2.45 Å and 2 Te at 2.65 Å, where Zn had 2 Se at 2.47 Å and 2 Te at 2.64 Å."]}, "run_times": {"this_property": ["Our DFT code, r²SCAN single point, 2 runs (12 atoms): 22 s (5×5×5 k-mesh) and 29 s (36 k-points) on 4 vCPUs.", "Our DFT code, r²SCAN single point with band energies, 2 runs (12 atoms, 36 k-points): 11 s (bands at 83 k-points) and 11 s (bands at 19 k-points) on 16 vCPUs (AMD EPYC).", "Our DFT code, r²SCAN single point with band energies (12 atoms, 4×4×4 k-mesh, bands at 4 k-points): 25 s on 4 vCPUs (AMD EPYC).", "Our DFT code, HSE06 single point with band energies (12 atoms, 36 k-points, bands at 2 k-points): 2.5 min on 16 vCPUs (AMD EPYC).", "Our DFT code, r²SCAN DFPT Γ-point phonons, permittivity and Born charges with their ground state (12 atoms, 60 k-points, 5×5×5 k-mesh for the density and further k-points of its own for the field's response): 3.7 min on 16 vCPUs (AMD EPYC).", "pydefect, finite-size charge corrections, 18 runs: 1 to 3 s each on 4 vCPUs (AMD EPYC), summing to 41 s.", "Its runs, timed or not, include those on the perfect crystal, and the semilocal search for the defect's structures."]}}